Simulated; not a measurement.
{"formula": "RbMnCl3·2H2O", "space_group": "P-1", "property": "altermagnetism and spin splitting", "method": {"name": "r²SCAN+U (U = 1.7 eV on Mn)", "program": "dft", "known_error": "Its classing of a given order agreed with a second analysis for all 137 antiferromagnets in our tests, so it is as sure as the calculated order and structure."}, "notes": ["The remaining notes are on the crystal's structure and ground state.", "In our tests on five chlorides and bromides, the gap in r²SCAN with a U was up to 1.5 eV too narrow.", "r²SCAN+U can choose the wrong magnetic order, or give one to a crystal that really has none."], "structure": {"cell": {"a": 6.579, "b": 7.024, "c": 8.997, "alpha": 91.91, "beta": 108.27, "gamma": 113.06}, "sites": [["Rb", "2i", 0.24, 0.0642, 0.3291], ["Mn", "2i", 0.4989, 0.3309, 0.8308], ["O", "2i", 0.2487, 0.7523, 0.999], ["O", "2i", 0.2439, 0.4251, 0.6701], ["H", "2i", 0.0866, 0.7164, 0.9907], ["H", "2i", 0.1239, 0.4544, 0.694], ["H", "2i", 0.2491, 0.4735, 0.5704], ["H", "2i", 0.2687, 0.8158, 0.9065], ["Cl", "2i", 0.2601, 0.5801, 0.3465], ["Cl", "2i", 0.2545, 0.2816, 0.0085], ["Cl", "2i", 0.2728, 0.9533, 0.693]], "relaxed_in": "r²SCAN+U (U = 1.7 eV on Mn)", "starting_structure": "a measured one from the Crystallography Open Database"}, "values": {"is_altermagnet": false, "largest_spin_moment_within_a_sphere_μB": 4.25}, "ground_state": {"method": "r²SCAN+U", "program": "dft", "energy_above_hull_meV_per_atom": 0, "magnetic_order": "antiferromagnetic"}, "notes_on_the_results": {"notes": ["In the calculated order, spins are parallel out to 5.64 Å, and opposed in all of the Mn–Mn pairs at 5.75 Å and in all at 6.49 Å. The real crystal's pattern can be another.", "It isn't an altermagnet, since a translation takes one spin's atoms to the other's, which makes the two spins' bands the same at every k-point. None of the orders that were searched is one."]}}